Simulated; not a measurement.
{"formula": "BeCr2Se4", "space_group": "Fd-3m", "property": "refractive index and optical absorption", "method": {"name": "r²SCAN by independent particles, moved to HSE06's gap, without excitons, local fields, phonons or spin–orbit coupling", "program": "dft", "known_error": "We have no test on magnets, and in our tests on 54 other crystals with direct gaps over 1.2 eV, it missed the refractive index measured below the gap by 3% on average."}, "notes": ["In a magnet one shift for all transitions is crude, and those within an ion's own shell, which colour many such crystals, are missing. Its magnetic order, with its orbitals, has less symmetry than the given structure, and so adds to any difference between polarisations. Domains, or warmth, would average that part out.", "HSE06 can open a false gap in a magnetic chalcogenide, pnictide or intermetallic compound of V, Cr, Fe, Co or Ni that is really a metal, or make a real gap far too wide: in one of our tests three times the measured one.", "The onsets share the error of HSE06's gap. In our tests on 44 magnetic insulators of 3d metals, HSE06 missed the measured gap, mostly an edge of absorption, by 0.7 eV on average, and was usually too wide.", "The remaining notes are on the crystal's structure and ground state.", "r²SCAN can choose the wrong magnetic order, or give one to a crystal that really has none."], "caution": "Some of these results are doubtful; see the notes after them.", "values": {"refractive_index_at_long_wavelengths": 3.03, "electronic_permittivity": 9.18, "refractive_index_at_589_nm": 3.75, "abbe_number": null, "onset_of_direct_absorption_at_1_per_μm_eV": 1.93, "onset_above_band_gap_eV": 0.44, "onset_of_direct_absorption_at_10_per_μm_eV": 2.29, "direct_absorption_at_589_nm_per_μm": 3.5, "efficiency_of_an_ideal_solar_cell_0.5_μm_thick_by_direct_absorption_percent": 18.2}, "structure": {"origin_choice": 2, "cell": {"a": 10.235}, "sites": [["Be", "8a", 0.125, 0.125, 0.125], ["Cr", "16d", 0.5, 0.5, 0.5], ["Se", "32e", 0.2532, 0.2532, 0.2532]], "relaxed_in": "r²SCAN", "starting_structure": "a calculated one, made by putting other elements into a structure from the Materials Project or the Crystallography Open Database and relaxing it with the learned potential PET-OMat"}, "ground_state": {"method": "r²SCAN", "program": "dft", "energy_above_hull_meV_per_atom": 4, "magnetic_order": "antiferromagnetic"}, "notes_on_the_results": {"notes": ["Every transition is moved up by 0.56 eV, which makes the least direct gap 1.81 eV, as in HSE06. The band gap in HSE06 is 1.49 eV, and without phonons nothing is absorbed between the two.", "The transition across r²SCAN's least direct gap is weak: its Kane energy 2|p|²/m is 0.25 eV, as a mean over polarisations. That is summed over the 3 transitions within about 0.03 eV of the lowest. The first transition at that point whose mean Kane energy is 1 eV or more lies 0.64 eV higher.", "The polarisations' onsets lie close together: their spread, from where one reaches 1 per μm to where all do, is 0.08 eV.", "Up to 9 eV, the mean ε₂, smoothed by 0.1 eV, has peaks of 10 at 3.7 eV and 9.8 at 5.1 eV.", "Light of 589 nm lies above the direct gap, so the index there is the real part of a complex one, which we haven't tested and which can change fast with the wavelength. The mean index rises by 0.4310 from 656 to 486 nm, for an Abbe number of 6.4, which doesn't count, since the crystal absorbs at or near those wavelengths.", "Sunlight (AM1.5G) offers 29.4 mA/cm² above the band gap of 1.49 eV, of which a film 500 nm thick on a mirror, with no reflection at its front, absorbs 16.8 by direct transitions. With only the radiative loss of a perfect absorber with that gap, a film's efficiency would be 18.2%. With so indirect a gap a real film also absorbs with a phonon's help, as silicon does, and could be far more efficient.", "The order of its spins splits polarisations that the given structure makes alike, so the spread of the onsets is unsure, and the birefringence may owe something to that order.", "The remaining notes are on the crystal's structure and ground state.", "In its magnetic order, a distortion shifts atoms by up to 0.02 Å, which is averaged out in the structure that is given.", "Without a U, the gap in r²SCAN of a compound with moments on an open d shell can be several times too narrow."]}, "run_times": {"this_property": ["HSE06 single point with band energies, 2 runs (28 atoms, 18 k-points, bands at 4 k-points, spin-polarised): 84 s each on 32 vCPUs (Intel Xeon).", "PBEsol+U single point, 6 runs (28 atoms, 4 k-points, spin-polarised): 15 to 29 s each on 4 vCPUs (Intel Xeon), summing to 2.2 min.", "PBEsol+U search for the lowest filling of the orbitals (28 atoms, 4 k-points, spin-polarised, light settings): 20 s on 4 vCPUs (Intel Xeon).", "r²SCAN single point with independent-particle optics (28 atoms, 108 k-points, 332 bands, k·p interpolation between the k-points, spin-polarised): 7.0 min on 16 vCPUs (Intel Xeon).", "r²SCAN single point with independent-particle optics (28 atoms, 108 k-points, 1 k-point for the optics, 79 empty bands, spin-polarised): 3.3 min on 16 vCPUs (Intel Xeon).", "Together these used 4.4 vCPU-hours."]}}